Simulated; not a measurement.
{"formula": "CaV2O4", "space_group": "Fddd", "property": "phonon spectrum", "method": {"name": "harmonic phonons by finite displacements in r²SCAN+U", "program": "The DFT code for the forces and phonopy 4.13 for the interpolation, with our own scripts for the force constants and sums", "known_error": "In our tests of r²SCAN on magnetic insulators, mostly with a U, the highest optical frequency at Γ, without any longitudinal shift, was typically 1% from the measured one and at worst 35% (17 crystals), and the entropy, which lacks the spins' part, up to 22% too low (4)."}, "notes": ["The force constants are from frozen waves at 5 distinct wavevectors, on a superlattice that is at least 12 Å across.", "Its magnetic state has less symmetry than its space group, as has any distortion that comes with it, which can split modes, and where it makes two kinds of one named point, the softer is listed.", "The LO–TO splitting is from Born charges and ε∞ found by perturbation theory with PBEsol+U, on the crystal as relaxed in PBEsol+U, with a U of 2.4 eV on V, so the longitudinal modes and the highest frequency are less sure than the rest.", "The sums over the modes are given whether or not the crystal survives to each temperature, and leave out anharmonicity, thermal expansion and the spins' part.", "An instability between the calculated wavevectors could be missed, as could a weak one to a uniform strain.", "The Debye temperature is that of a Debye spectrum with the same mean frequency, and can lie far from the usual one, which rests on the sound waves.", "The dispersion's lines are in the reciprocal axes of the conventional cell, and run from Γ up to the wave that doubles the primitive cell. A point with * is interpolated, which is least sure for the lowest branches, and can make a real mode imaginary. At ζ = 0 the longitudinal modes have their shift for that direction.", "Wavevectors q are in the reciprocal axes of the conventional cell.", "The remaining notes are on the crystal's structure and ground state.", "In our tests on oxides, the gap in r²SCAN with a U missed measured ones by 0.5 eV on average, and was about as often too wide as too narrow.", "r²SCAN+U can choose the wrong magnetic order, or give one to a crystal that really has none."], "caution": "The crystal's structure or ground state is in some doubt; see the notes after the results.", "values": {"has_imaginary_modes": false, "highest_frequency_cm-1": 668, "optical_frequencies_at_gamma_cm-1": [167, 169, 182, 184, 187, 201, 221, 225, 242, 243, 284, 293, 310, 328, 334, 339, 353, 366, 382, 385, 396, 407, 410, 412, 414, 442, 444, 463, 483, 484, 493, 518, 531, 543, 560, 569, 592, 619, 668], "frequencies_at_zone_boundary_cm-1": {"q = (0, 0, 1)": [58, 62, 126, 136, 194, 197, 200, 210, 232, 236, 254, 254, 255, 263, 285, 289, 309, 324, 356, 357, 360, 365, 372, 378, 399, 405, 412, 413, 422, 426, 496, 500, 510, 517, 523, 523, 566, 571, 600, 608, 648, 653], "q = (1/2, 1/2, 1/2)": [66, 88, 125, 152, 164, 172, 198, 230, 233, 239, 250, 258, 259, 280, 285, 301, 326, 336, 350, 354, 365, 375, 387, 392, 395, 400, 415, 420, 430, 461, 469, 484, 496, 512, 534, 546, 554, 574, 601, 609, 644, 667], "q = (0, 1, 0)": [83, 84, 144, 146, 205, 207, 222, 223, 233, 234, 259, 262, 266, 269, 305, 308, 337, 343, 352, 357, 364, 374, 386, 390, 396, 402, 405, 410, 423, 432, 494, 509, 521, 526, 534, 537, 572, 574, 579, 586, 642, 648], "q = (1, 0, 0)": [108, 108, 142, 153, 192, 195, 207, 212, 218, 233, 251, 253, 259, 265, 317, 320, 345, 347, 354, 359, 366, 369, 394, 394, 400, 404, 406, 409, 426, 435, 503, 503, 515, 516, 530, 535, 565, 568, 588, 600, 635, 646]}, "dispersion_cm-1": {"(ζ, 0, 0)": {"ζ = 0": [0, 0, 0, 167, 172, 182, 186, 190, 201, 221, 225, 242, 243, 284, 310, 328, 334, 336, 353, 365, 382, 384, 385, 396, 407, 410, 412, 414, 444, 463, 481, 484, 488, 493, 518, 543, 560, 568, 592, 619, 651, 668], "ζ = 1/2*": [75, 84, 117, 153, 161, 165, 198, 206, 215, 215, 232, 246, 253, 291, 312, 337, 340, 351, 363, 364, 369, 372, 382, 386, 392, 398, 419, 421, 428, 462, 479, 495, 499, 500, 516, 542, 557, 587, 593, 618, 640, 661], "ζ = 1": [108, 108, 142, 153, 192, 195, 207, 212, 218, 233, 251, 253, 259, 265, 317, 320, 345, 347, 354, 359, 366, 369, 394, 394, 400, 404, 406, 409, 426, 435, 503, 503, 515, 516, 530, 535, 565, 568, 588, 600, 635, 646]}, "(0, ζ, 0)": {"ζ = 0": [0, 0, 0, 167, 169, 183, 184, 187, 201, 221, 225, 242, 243, 284, 293, 328, 332, 339, 353, 366, 382, 385, 389, 396, 410, 412, 414, 442, 444, 452, 463, 483, 484, 495, 531, 542, 560, 569, 592, 619, 653, 668], "ζ = 1/2*": [69, 84, 135, 139, 150, 194, 205, 208, 208, 220, 237, 241, 256, 294, 318, 332, 332, 353, 355, 358, 366, 373, 384, 394, 396, 408, 414, 414, 425, 456, 472, 486, 493, 509, 530, 549, 567, 576, 584, 622, 636, 664], "ζ = 1": [83, 84, 144, 146, 205, 207, 222, 223, 233, 234, 259, 262, 266, 269, 305, 308, 337, 343, 352, 357, 364, 374, 386, 390, 396, 402, 405, 410, 423, 432, 494, 509, 521, 526, 534, 537, 572, 574, 579, 586, 642, 648]}, "(0, 0, ζ)": {"ζ = 0": [0, 0, 0, 167, 169, 182, 184, 187, 201, 222, 225, 242, 243, 284, 293, 310, 328, 334, 339, 353, 366, 382, 385, 396, 407, 410, 414, 442, 444, 463, 483, 484, 493, 518, 520, 531, 543, 569, 592, 619, 627, 668], "ζ = 1/2*": [64, 66, 130, 132, 144, 180, 194, 207, 224, 226, 231, 234, 237, 292, 298, 304, 322, 336, 340, 357, 364, 371, 383, 393, 401, 408, 412, 419, 423, 446, 490, 497, 498, 514, 522, 527, 553, 571, 602, 619, 626, 665], "ζ = 1": [58, 62, 126, 136, 194, 197, 200, 210, 232, 236, 254, 254, 255, 263, 285, 289, 309, 324, 356, 357, 360, 365, 372, 378, 399, 405, 412, 413, 422, 426, 496, 500, 510, 517, 523, 523, 566, 571, 600, 608, 648, 653]}}, "density_of_states": {"bin_width_cm-1": 40, "percent_of_modes": [0, 2, 3, 5, 6, 9, 6, 6, 10, 12, 10, 3, 8, 7, 5, 5, 3]}, "mean_frequency_cm-1": 367, "mean_frequency_by_element_cm-1": {"Ca": 248, "V": 285, "O": 437}, "debye_temperature_of_the_mean_frequency_K": 704, "widest_gap_cm-1": 0, "zero_point_energy_meV_per_atom": 68.2, "vibrational_free_energy_meV_per_atom": {"50 K": 68, "100 K": 67, "200 K": 60, "298 K": 47, "600 K": -32, "1000 K": -191}, "vibrational_entropy_J_per_K_mol_atoms": {"50 K": 0.7, "100 K": 3.1, "200 K": 10.1, "298 K": 16.9, "600 K": 31.9, "1000 K": 44.0}, "isochoric_heat_capacity_J_per_K_mol_atoms": {"50 K": 1.6, "100 K": 6.1, "200 K": 14.6, "298 K": 19.0, "600 K": 23.2, "1000 K": 24.3}, "isochoric_specific_heat_at_298_K_J_per_g_K": 0.646, "mean_on_site_force_constant_N_per_m": {"Ca": 179, "V": 288, "O": 197}, "rms_displacement_along_one_axis_at_298_K_Å": {"Ca": 0.082, "V": 0.069, "O": 0.081}, "rms_displacement_along_one_axis_at_0_K_Å": {"Ca": 0.046, "V": 0.039, "O": 0.054}, "rms_displacement_by_axis_at_298_K_Å": {"Ca": {"a": 0.095, "b": 0.078, "c": 0.073}, "V": {"a": 0.071, "b": 0.07, "c": 0.067}, "O": {"a": 0.083, "b": 0.08, "c": 0.08}}}, "structure": {"origin_choice": 2, "cell": {"a": 8.215, "b": 8.777, "c": 9.33}, "sites": [["Ca", "8a", 0.125, 0.125, 0.125], ["V", "16d", 0.5, 0.5, 0.5], ["O", "32h", 0.0078, 0.0217, 0.7253]], "relaxed_in": "r²SCAN+U (U = 1 eV on V)", "starting_structure": "a calculated one from the Materials Project"}, "ground_state": {"method": "r²SCAN+U", "program": "dft", "energy_above_hull_meV_per_atom": 77, "magnetic_order": "antiferromagnetic"}, "notes_on_the_results": {"notes": ["The optical frequencies at Γ are without the shift of the longitudinal modes, which takes none above the highest.", "The zone's boundary is listed only where a wave doubles the cell. The softest mode there has 44% of its kinetic energy on O, 33% on V and 23% on Ca. Ca moves furthest.", "The spectrum has no gap wider than 6 cm⁻¹.", "The forces are those of its calculated antiferromagnetic order at 0 K.", "The remaining notes are on the crystal's structure and ground state.", "The crystal's relaxation began in space group I4_1/amd with 14 atoms in the primitive cell, and didn't keep that symmetry.", "The crystal lies 77 meV per atom above another structure of this formula, one from the Materials Project in space group P2_1/c."]}, "run_times": {"this_property": ["r²SCAN+U single point, 98 runs (spin-polarised): from 22 s (28 atoms, 64 k-points) to 1.9 min (56 atoms, 32 k-points) on 16 vCPUs (AMD EPYC), summing to 1.8 h.", "PBEsol+U single point, 2 runs (28 atoms, 32 k-points, spin-polarised): 31 s each on 4 vCPUs (AMD EPYC).", "PBEsol+U single point (28 atoms, 128 k-points, spin-polarised): 19 s on 16 vCPUs (AMD EPYC).", "PBEsol+U search for the lowest filling of the orbitals (28 atoms, 8 k-points, spin-polarised, light settings): 8.0 min on 4 vCPUs (AMD EPYC).", "PBEsol+U relaxation (28 atoms, 32 k-points, spin-polarised, 7 steps): 19 s on 16 vCPUs (AMD EPYC).", "PBEsol+U single point with band energies, 2 runs (28 atoms, 128 k-points, spin-polarised): 31 s (bands at 23 k-points) and 43 s (bands at 58 k-points) on 16 vCPUs (AMD EPYC).", "PBEsol+U DFPT permittivity and Born charges with their ground state (28 atoms, 72 k-points, 288-point k-mesh for the field's response in a reduced basis, spin-polarised): 11 min on 16 vCPUs (AMD EPYC).", "phonopy, phonon spectrum and thermal properties from given force constants (14 atoms): 5 s on 4 vCPUs (AMD EPYC).", "phonopy, phonon density of states from given force constants (14 atoms): 3 s on 4 vCPUs (AMD EPYC).", "phonopy, phonon dispersion from given force constants (14 atoms): 2 s on 4 vCPUs (AMD EPYC).", "Together these used 32 vCPU-hours."]}}